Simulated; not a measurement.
{"formula": "LiSO3Br", "space_group": "C2/m", "property": "spin–orbit splittings at the band edges", "method": {"name": "r²SCAN with spin–orbit coupling", "program": "dft", "known_error": "In our tests on 11 semiconductors with no atom heavier than tellurium, r²SCAN's split-off energies were typically 5% under the measured ones (in Carrier and Wei, arXiv:cond-mat/0403409), while its gaps are usually too narrow, and its spin splittings have had only one test against measurement (Sakano et al., arXiv:1205.3005)."}, "notes": ["The bands, and so the gap, were made self-consistent with spin–orbit coupling, with no atom moved.", "The crystal has an inversion, which with time reversal keeps every level twofold, so no band's spins are split.", "Coordinates of k are in the reciprocal axes of the conventional cell.", "The remaining notes are on the crystal's structure and ground state.", "The gap in r²SCAN+rVV10 is typically 20 to 30% too narrow, by our tests."], "structure": {"cell": {"a": 8.743, "b": 7.657, "c": 6.104, "beta": 93.07}, "sites": [["Li", "4g", 0, 0.1913, 0], ["S", "4i", 0.2931, 0, 0.2057], ["Br", "4i", 0.2751, 0, 0.5668], ["O", "4i", 0.1329, 0, 0.1203], ["O", "8j", 0.1279, 0.3405, 0.8425]], "relaxed_in": "r²SCAN+rVV10", "starting_structure": "a calculated one from the Open Quantum Materials Database"}, "values": {"r²SCAN_gap_without_the_coupling_eV": 3.94, "r²SCAN_gap_with_the_coupling_eV": 3.88, "valence_top_at": "zone-boundary point k = (0, 0, 0.5)", "conduction_bottom_at": "Γ", "valence_spin_splitting_meV": 0, "valence_spin_splitting_coefficient_α_eV_Å": 0, "conduction_spin_splitting_meV": 0, "conduction_spin_splitting_coefficient_α_eV_Å": 0}, "ground_state": {"method": "r²SCAN+rVV10", "program": "dft", "energy_above_hull_meV_per_atom": 23, "magnetic_order": "none"}, "notes_on_the_results": {"notes": ["Without the coupling, neither edge is a threefold level that lies clear of the other bands, so no split-off energy is given."]}, "run_times": {"this_property": ["r²SCAN single point, 2 runs (12 atoms): 9 s (45 k-points) and 22 s (196 k-points) on 4 vCPUs (Intel Xeon).", "r²SCAN single point with band energies (12 atoms, 45 k-points, bands at 89 k-points): 8 s on 16 vCPUs (Intel Xeon).", "r²SCAN single point with band energies (12 atoms, 45 k-points, bands at 10 k-points): 10 s on 4 vCPUs (Intel Xeon).", "r²SCAN+SOC single point with band energies (12 atoms, 45 k-points, with a search for the band edges over many further k-points): 17 s on 16 vCPUs (Intel Xeon).", "Together these used 9.4 vCPU-minutes."]}}